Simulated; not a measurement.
{"formula": "Rh2IrZn5", "space_group": "I4/mmm", "property": "orbital make-up of the electronic states", "method": {"name": "r²SCAN, with Löwdin's projections of the states", "program": "our DFT code", "known_error": "In our tests on 61 crystals, our DFT code and VASP agreed within 0.05 eV on a centre and 1 point on a share nine times in ten, but another choice of orbitals often changes a share by 10 to 60% of itself, and typically moves a centre by 0.1 eV, or by 0.3 for an early metal's d and 0.7 for a metal's p."}, "notes": ["Our DFT code projects the states on free atoms' orbitals, made orthogonal by Löwdin's method, and our own script averages over energy, so counts and shares are approximate.", "A shell's centre is the mean energy of the middle 80% of its filled states, over all its element's atoms, and its marks are the means around their 10% and 90% points. Its count includes its share of the bonds, so a formally empty shell has one too.", "In our tests against measurement (in arXiv:1505.05245 and arXiv:2007.11150), r²SCAN put the d states of Zn and Cd 1.6 to 3.2 eV too high.", "Energies are from the Fermi level, and states are counted down to −12 eV, or −17 for Zn 3d. A shell may have gaps between its marks, so its centre is a mean and needn't be a level. Weight in a distant band can pull a mark far out, and the centre too.", "Densities of states are of both spins, and are converged to about 5%, except beside narrow peaks and in dips. Those at the Fermi level are averaged over about 0.1 eV, so beside a steep edge they take in its tail.", "These states are calculated without spin–orbit coupling, which would split Ir 5d."], "caution": "Some of these results are doubtful; see the notes after them.", "values": {"filled_shells": {"Rh 4d": {"electrons_per_atom": 8.8, "centre_eV": -2.33, "lower_mark_eV": -5.1, "upper_mark_eV": -0.9}, "Ir 5d": {"electrons_per_atom": 8.5, "centre_eV": -2.67, "lower_mark_eV": -5.7, "upper_mark_eV": -1.0}, "Zn 3d": {"electrons_per_atom": 10.0, "centre_eV": -7.43, "lower_mark_eV": -8.3, "upper_mark_eV": -6.6}}, "states_at_the_fermi_level_per_eV_per_atom": 0.3, "mean_states_per_eV_per_atom_in_ranges_from_the_fermi_level": {"−1.5 to 0 eV": 0.7, "−0.3 to 0 eV": 0.23, "0 to 0.3 eV": 0.3, "0 to 1.5 eV": 0.32}, "shares_at_the_fermi_level_percent": {"Rh 4d": 34, "Ir 5d": 15, "Zn 3d": 3, "the rest": 48}, "states_at_the_fermi_level_per_eV_per_atom_of_its_element": {"Rh 4d": 0.4, "Ir 5d": 0.36, "Zn 3d": 0.014}}, "structure": {"cell": {"a": 6.004, "c": 5.949}, "sites": [["Rh", "4c", 0, 0.5, 0], ["Ir", "2a", 0, 0, 0], ["Zn", "2b", 0, 0, 0.5], ["Zn", "8f", 0.25, 0.25, 0.25]], "relaxed_in": "r²SCAN", "starting_structure": "a calculated one from the Alexandria database"}, "ground_state": {"method": "r²SCAN", "program": "our DFT code", "energy_above_hull_meV_per_atom": 16, "magnetic_order": "none"}, "notes_on_the_results": {"notes": ["Within 1.5 eV of the Fermi level the density of states, per eV and atom and averaged over about 0.1 eV, is highest (1.37) at −1.00 eV. Within 1.5 eV of the Fermi level it is lowest (0.19) at −0.30 eV.", "The rest of the states lies in shells that aren't named, such as most elements' outer s, or in no orbital, as between the atoms. At the Fermi level it is so large that the named shells are a poor description. Most metals' empty p shells aren't projected on, so their neighbours' counts and shares take in part of that weight."]}, "run_times": {"this_property": ["Our DFT code, r²SCAN single point with density of states (8 atoms, 9×9×9 k-mesh, 16×16×16 k-mesh for the density of states): 20 s on 16 vCPUs (Intel Xeon)."]}}